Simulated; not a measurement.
{"formula": "TlAg2GaSe4", "space_group": "I-4", "property": "refractive index and optical absorption", "method": {"name": "r²SCAN+rVV10 by independent particles, moved to HSE06's gap, without excitons, local fields, phonons or spin–orbit coupling", "program": "dft"}, "notes": ["The remaining notes are on the crystal's structure and ground state.", "The ground state's two gaps alone don't show whether spin–orbit coupling has inverted the bands.", "r²SCAN+rVV10 puts Cu's and Ag's filled d levels too high, so such a compound's gap is typically 0.6 to 1.1 eV too narrow, and can close."], "caution": "Some of these results are doubtful; see the notes after them.", "values": {"refractive_index_at_589_nm": null, "onset_of_direct_absorption_at_1_per_μm_eV": null}, "structure": {"cell": {"a": 6.055, "c": 11.589}, "sites": [["Tl", "2a", 0, 0, 0], ["Ag", "2b", 0, 0, 0.5], ["Ag", "2c", 0, 0.5, 0.25], ["Ga", "2d", 0, 0.5, 0.75], ["Se", "8g", 0.2299, 0.2615, 0.634]], "relaxed_in": "r²SCAN+rVV10", "starting_structure": "a calculated one, made by putting other elements into a structure from the Materials Project or the Crystallography Open Database and relaxing it with the learned potential PET-OMat"}, "ground_state": {"method": "r²SCAN+rVV10", "program": "dft", "energy_above_hull_meV_per_atom": 27, "magnetic_order": "none"}, "notes_on_the_results": {"notes": ["The unshifted direct gap is under 0.15 eV. The dipoles grow as one over that gap, and a shift doesn't shrink them, so the absorption near the edge can be far too high. So none of the figures in these notes is given as a value.", "Optical spectrum by independent particles, in the DFT code with r²SCAN+rVV10, without excitons, local fields, phonons or spin–orbit coupling. Every transition is moved up by 0.55 eV, which makes the least direct gap 0.65 eV, as in HSE06. That is also its band gap.", "The transition across r²SCAN+rVV10's least direct gap, at Γ, is allowed: its Kane energy 2|p|²/m is 2.10 eV, as a mean over polarisations (0.00 across c and 6.3 along c). Another strong one lies only 0.11 eV higher, and isn't counted.", "Averaged over polarisations, absorption reaches 1 per μm (10⁴ cm⁻¹) at 0.70 eV, which is 0.05 eV above the band gap of 0.65 eV, and 10 per μm at 1.79 eV. At 589 nm (2.10 eV) it is 25 per μm.", "Some polarisation reaches 1 per μm at 0.65 eV, and at 0.77 eV all of them do, a spread of 0.12 eV. By axis, it is first reached at 0.77 eV across c and 0.65 eV along c.", "Up to 8 eV, the mean ε₂, smoothed by 0.1 eV, has peaks of 12 at 2.3 eV, 5.7 at 3.6 eV, 7.6 at 5.6 eV and 7.9 at 7.1 eV.", "With the ions held, the mean permittivity is 9.98 in the static limit, for a long-wave index of 3.16 and a birefringence of 0.033. At 589 nm the mean refractive index is 3.86 (3.90 across c and 3.79 along c), with a birefringence of 0.112. That photon's energy lies above the direct gap, so the index there is the real part of a complex one, and can change fast with the wavelength. The mean index doesn't rise from 656 nm to 486, where it is 3.61 and 1.87, so it has no Abbe number.", "Sunlight (AM1.5G) offers 61.1 mA/cm² above the band gap of 0.65 eV, of which a film 500 nm thick on a mirror, with no reflection at its front, absorbs 59.1. With only the radiative loss of a perfect absorber with that gap, the film's efficiency would be 20.4%.", "The shift exceeds the gap that it corrects, so the strength of the absorption near the edge is uncertain. With Tl, spin–orbit coupling could lower the edge by anything from almost nothing to about 1.2 eV, and no value from this spectrum is corrected for that. If p, d or f levels of Tl form a band edge, spin–orbit coupling mixes them, which can shrink the spread between polarisations."], "on_the_method": {"known_error": "Our tests don't cover a spectrum that fails its checks."}}, "run_times": {"this_property": ["HSE06 single point with band energies, 2 runs (8 atoms, 75 k-points, bands at 3 k-points): 21 to 25 s each on 16 vCPUs.", "HSE06 single point (8 atoms, 75 k-points): 13 s on 16 vCPUs (AMD EPYC).", "r²SCAN+rVV10 single point with independent-particle optics (8 atoms, 300 k-points, 150-point k-mesh for the optics, 103 bands, k·p interpolation between the k-points): 32 s on 4 vCPUs (AMD EPYC).", "r²SCAN+rVV10 single point with independent-particle optics (8 atoms, 300 k-points, 1 k-point for the optics, 11 empty bands): 31 s on 4 vCPUs (AMD EPYC).", "Together these used 20 vCPU-minutes."]}}